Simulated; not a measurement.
{"material": "amorphous Y₀.₉Mg₀.₁O₁.₄₅ on 4H-SiC", "family": "amorphous insulators on GaN and silicon carbide", "design": {"channel": "4H-SiC", "host": "Y", "guest": "Mg", "share": 0.1, "nitrogen": 0}, "what": "one periodic stack of amorphous Y₀.₉Mg₀.₁O₁.₄₅ and 4H-SiC(0001), with two interfaces", "formula": "Mg4Y34C120H24O67Si120", "method": "Quenched from the melt with the learned potential PET-MAD, and partly relaxed in r²SCAN with the channel's inner planes held. The barriers use this stack's line-up, HSE06 edges for the channel, and dielectric-dependent PBE0 edges for the vibrating glass. The channel is two mirrored halves, whose backs are capped with hydrogen and face each other across a gap.", "check_against_measurements": {"summary": "Barriers for holes were compared with 18 photoemission values from three groups, mostly of simple oxides on GaN. A change of insulator within one group's values was 0.63 eV off, against 1.03 eV for predicting no change, but among the metal oxides alone it was hardly better than predicting no change. Barriers for electrons failed the same check (1.6 eV off, no better than no change), and oxynitrides, the interface's own dipole and the other properties are unchecked.", "properties": {"barrier for holes": {"bar": "missed, with an error in a change of 0.63 eV, where 0.5 was allowed and predicting no change gives 1.03", "least_change_taken_as_resolved": "0.65 eV"}}, "failed": {"barrier for electrons": "an error in a change of 1.63 eV, against a bar of 0.50 and 1.60 for predicting no change"}}, "known_limit": "Against 12 measured cases on GaN and SiC, ten of this method's conduction edges were within about 0.8 eV, as often high as low. MgO's was about 3 eV too low, and that of an oxide of Al and Ti 1.5 eV too high. So a change in the barrier for electrons between insulators was no better than predicting none.", "caveats": ["By our own rule, a cell is partly crystallised if its cations' strongest Bragg peak is over half a perfect crystal's. Glassy ones have 0.15 to 0.4 of it, and some lie between.", "The hybrid's gaps of these glasses can miss those of real films by about 2 eV either way. Silica's is 9.9 eV against a measured 8.9 (Afanas'ev and Stesmans, 2000), and MgO's barriers on GaN are 2.3 eV for holes and 0.1 for electrons, against a measured 1.2 and 2.8 (Supardan and colleagues, 2019)."], "quench_ps": 13.8, "partly_crystallised": false, "strongest_bragg_peak_of_the_cations": 0.166, "barriers_ev": {"electrons": 0.084, "holes": 2.302}, "r2scan_gap_at_one_k_point_ev": 1.086, "largest_force_left_ev_angstrom": 0.39, "structure_from_learned_potential": {"lattice_angstrom": [[9.228, 5.328, 0.0], [-9.228, 5.328, 0.0], [0.0, 0.0, 46.465]], "sites_fractional": [["Si", 0.0007, 0.5073, 0.5908], ["Si", 0.1687, 0.839, 0.5898], ["Si", 0.0041, 0.008, 0.5909], ["Si", 0.1722, 0.3415, 0.5899], ["Si", 0.3339, 0.6716, 0.5932], ["Si", 0.3404, 0.1727, 0.5886], ["Si", 0.5052, 0.5031, 0.5898], ["Si", 0.6696, 0.8395, 0.592], ["Si", 0.5046, 0.01, 0.5916], ["Si", 0.6699, 0.3391, 0.5862], ["Si", 0.8339, 0.675, 0.5888], ["Si", 0.8368, 0.175, 0.5908], ["C", 0.1688, 0.6711, 0.5768], ["C", 0.3368, 0.0041, 0.5761], ["C", 0.1708, 0.1724, 0.5764], ["C", 0.3389, 0.5076, 0.5771], ["C", 0.5019, 0.8391, 0.5785], ["C", 0.5033, 0.3386, 0.5745], ["C", 0.6672, 0.673, 0.5761], ["C", 0.8356, 0.0054, 0.5772], ["C", 0.67, 0.1711, 0.5758], ["C", 0.8363, 0.5079, 0.5758], ["C", 0.0025, 0.8403, 0.5762], ["C", 0.0031, 0.3404, 0.5768], ["Si", 0.1674, 0.6672, 0.5363], ["Si", 0.3339, 0.0001, 0.5358], ["Si", 0.1669, 0.1673, 0.5359], ["Si", 0.3344, 0.5019, 0.5363], ["Si", 0.5, 0.834, 0.537], ["Si", 0.5005, 0.3341, 0.5347], ["Si", 0.6663, 0.6682, 0.5358], ["Si", 0.8334, 0.0006, 0.5364], ["Si", 0.667, 0.1669, 0.5355], ["Si", 0.8339, 0.5011, 0.5353], ["Si", 0.0005, 0.8348, 0.5358], ["Si", 0.0006, 0.3346, 0.5361], ["C", 0.1667, 0.5, 0.5222], ["C", 0.3333, 0.8333, 0.5222], ["C", 0.1667, 1.0, 0.5222], ["C", 0.3333, 0.3333, 0.5222], ["C", 0.5, 0.6667, 0.5222], ["C", 0.5, 0.1667, 0.5222], ["C", 0.6667, 0.5, 0.5222], ["C", 0.8333, 0.8333, 0.5222], ["C", 0.6667, 1.0, 0.5222], ["C", 0.8333, 0.3333, 0.5222], ["C", 0.0, 0.6667, 0.5222], ["C", 0.0, 0.1667, 0.5222], ["Si", 0.1667, 0.5, 0.4814], ["Si", 0.3333, 0.8333, 0.4814], ["Si", 0.1667, 1.0, 0.4814], ["Si", 0.3333, 0.3333, 0.4814], ["Si", 0.5, 0.6667, 0.4814], ["Si", 0.5, 0.1667, 0.4814], ["Si", 0.6667, 0.5, 0.4814], ["Si", 0.8333, 0.8333, 0.4814], ["Si", 0.6667, 1.0, 0.4814], ["Si", 0.8333, 0.3333, 0.4814], ["Si", 0.0, 0.6667, 0.4814], ["Si", 0.0, 0.1667, 0.4814], ["C", 0.1667, 0.6667, 0.4678], ["C", 0.3333, 0.0, 0.4678], ["C", 0.1667, 0.1667, 0.4678], ["C", 0.3333, 0.5, 0.4678], ["C", 0.5, 0.8333, 0.4678], ["C", 0.5, 0.3333, 0.4678], ["C", 0.6667, 0.6667, 0.4678], ["C", 0.8333, 0.0, 0.4678], ["C", 0.6667, 0.1667, 0.4678], ["C", 0.8333, 0.5, 0.4678], ["C", 0.0, 0.8333, 0.4678], ["C", 0.0, 0.3333, 0.4678], ["Si", 0.1667, 0.6667, 0.4272], ["Si", 0.3333, 0.0, 0.4272], ["Si", 0.1667, 0.1667, 0.4272], ["Si", 0.3333, 0.5, 0.4272], ["Si", 0.5, 0.8333, 0.4272], ["Si", 0.5, 0.3333, 0.4272], ["Si", 0.6667, 0.6667, 0.4272], ["Si", 0.8333, 0.0, 0.4272], ["Si", 0.6667, 0.1667, 0.4272], ["Si", 0.8333, 0.5, 0.4272], ["Si", 0.0, 0.8333, 0.4272], ["Si", 0.0, 0.3333, 0.4272], ["C", 1.0, 0.5, 0.4138], ["C", 0.1667, 0.8333, 0.4138], ["C", 0.0, 0.0, 0.4138], ["C", 0.1667, 0.3333, 0.4138], ["C", 0.3333, 0.6667, 0.4138], ["C", 0.3333, 0.1667, 0.4138], ["C", 0.5, 0.5, 0.4138], ["C", 0.6667, 0.8333, 0.4138], ["C", 0.5, 1.0, 0.4138], ["C", 0.6667, 0.3333, 0.4138], ["C", 0.8333, 0.6667, 0.4138], ["C", 0.8333, 0.1667, 0.4138], ["Si", 1.0, 0.5, 0.373], ["Si", 0.1667, 0.8333, 0.373], ["Si", 0.0, 0.0, 0.373], ["Si", 0.1667, 0.3333, 0.373], ["Si", 0.3333, 0.6667, 0.373], ["Si", 0.3333, 0.1667, 0.373], ["Si", 0.5, 0.5, 0.373], ["Si", 0.6667, 0.8333, 0.373], ["Si", 0.5, 1.0, 0.373], ["Si", 0.6667, 0.3333, 0.373], ["Si", 0.8333, 0.6667, 0.373], ["Si", 0.8333, 0.1667, 0.373], ["C", 0.1667, 0.6667, 0.3595], ["C", 0.3333, 0.0, 0.3595], ["C", 0.1667, 0.1667, 0.3595], ["C", 0.3333, 0.5, 0.3595], ["C", 0.5, 0.8333, 0.3595], ["C", 0.5, 0.3333, 0.3595], ["C", 0.6667, 0.6667, 0.3595], ["C", 0.8333, 0.0, 0.3595], ["C", 0.6667, 0.1667, 0.3595], ["C", 0.8333, 0.5, 0.3595], ["C", 0.0, 0.8333, 0.3595], ["C", 0.0, 0.3333, 0.3595], ["H", 0.1667, 0.6667, 0.3364], ["H", 0.3333, 0.0, 0.3364], ["H", 0.1667, 0.1667, 0.3364], ["H", 0.3333, 0.5, 0.3364], ["H", 0.5, 0.8333, 0.3364], ["H", 0.5, 0.3333, 0.3364], ["H", 0.6667, 0.6667, 0.3364], ["H", 0.8333, 0.0, 0.3364], ["H", 0.6667, 0.1667, 0.3364], ["H", 0.8333, 0.5, 0.3364], ["H", 0.0, 0.8333, 0.3364], ["H", 0.0, 0.3333, 0.3364], ["Si", 0.996, 0.5, 0.9979], ["Si", 0.1615, 0.8309, 0.9995], ["Si", 0.9983, 0.0015, 0.0004], ["Si", 0.1668, 0.3372, 0.9994], ["Si", 0.3378, 0.6685, 0.9992], ["Si", 0.3286, 0.1603, 0.9984], ["Si", 0.4979, 0.5015, 0.0006], ["Si", 0.6673, 0.8357, 0.9987], ["Si", 0.4931, 0.9949, 0.9995], ["Si", 0.6662, 0.3328, 0.9995], ["Si", 0.8298, 0.6658, 0.0008], ["Si", 0.8334, 0.1669, 0.9988], ["C", 0.1653, 0.6649, 0.012], ["C", 0.3287, 0.9968, 0.0133], ["C", 0.1668, 0.1685, 0.0127], ["C", 0.3323, 0.5006, 0.0138], ["C", 0.5007, 0.8343, 0.0134], ["C", 0.4975, 0.3308, 0.0123], ["C", 0.6647, 0.6677, 0.0137], ["C", 0.8324, 0.0018, 0.0133], ["C", 0.6644, 0.1648, 0.0122], ["C", 0.8314, 0.4986, 0.0131], ["C", 0.9972, 0.8332, 0.0137], ["C", 0.9979, 0.3346, 0.0125], ["Si", 0.1664, 0.6661, 0.0534], ["Si", 0.3324, 0.9994, 0.054], ["Si", 0.1671, 0.1672, 0.0538], ["Si", 0.333, 0.5002, 0.0542], ["Si", 0.5002, 0.8335, 0.0539], ["Si", 0.4994, 0.3326, 0.0537], ["Si", 0.6663, 0.6672, 0.0542], ["Si", 0.833, 0.0004, 0.054], ["Si", 0.6664, 0.1662, 0.0536], ["Si", 0.8332, 0.4995, 0.054], ["Si", 0.9997, 0.8335, 0.0542], ["Si", 0.9996, 0.3337, 0.0536], ["C", 0.1667, 0.5, 0.0676], ["C", 0.3333, 0.8333, 0.0676], ["C", 0.1667, 1.0, 0.0676], ["C", 0.3333, 0.3333, 0.0676], ["C", 0.5, 0.6667, 0.0676], ["C", 0.5, 0.1667, 0.0676], ["C", 0.6667, 0.5, 0.0676], ["C", 0.8333, 0.8333, 0.0676], ["C", 0.6667, 1.0, 0.0676], ["C", 0.8333, 0.3333, 0.0676], ["C", 0.0, 0.6667, 0.0676], ["C", 0.0, 0.1667, 0.0676], ["Si", 0.1667, 0.5, 0.1084], ["Si", 0.3333, 0.8333, 0.1084], ["Si", 0.1667, 1.0, 0.1084], ["Si", 0.3333, 0.3333, 0.1084], ["Si", 0.5, 0.6667, 0.1084], ["Si", 0.5, 0.1667, 0.1084], ["Si", 0.6667, 0.5, 0.1084], ["Si", 0.8333, 0.8333, 0.1084], ["Si", 0.6667, 1.0, 0.1084], ["Si", 0.8333, 0.3333, 0.1084], ["Si", 0.0, 0.6667, 0.1084], ["Si", 0.0, 0.1667, 0.1084], ["C", 0.1667, 0.6667, 0.122], ["C", 0.3333, 0.0, 0.122], ["C", 0.1667, 0.1667, 0.122], ["C", 0.3333, 0.5, 0.122], ["C", 0.5, 0.8333, 0.122], ["C", 0.5, 0.3333, 0.122], ["C", 0.6667, 0.6667, 0.122], ["C", 0.8333, 0.0, 0.122], ["C", 0.6667, 0.1667, 0.122], ["C", 0.8333, 0.5, 0.122], ["C", 0.0, 0.8333, 0.122], ["C", 0.0, 0.3333, 0.122], ["Si", 0.1667, 0.6667, 0.1626], ["Si", 0.3333, 0.0, 0.1626], ["Si", 0.1667, 0.1667, 0.1626], ["Si", 0.3333, 0.5, 0.1626], ["Si", 0.5, 0.8333, 0.1626], ["Si", 0.5, 0.3333, 0.1626], ["Si", 0.6667, 0.6667, 0.1626], ["Si", 0.8333, 0.0, 0.1626], ["Si", 0.6667, 0.1667, 0.1626], ["Si", 0.8333, 0.5, 0.1626], ["Si", 0.0, 0.8333, 0.1626], ["Si", 0.0, 0.3333, 0.1626], ["C", 1.0, 0.5, 0.176], ["C", 0.1667, 0.8333, 0.176], ["C", 0.0, 0.0, 0.176], ["C", 0.1667, 0.3333, 0.176], ["C", 0.3333, 0.6667, 0.176], ["C", 0.3333, 0.1667, 0.176], ["C", 0.5, 0.5, 0.176], ["C", 0.6667, 0.8333, 0.176], ["C", 0.5, 1.0, 0.176], ["C", 0.6667, 0.3333, 0.176], ["C", 0.8333, 0.6667, 0.176], ["C", 0.8333, 0.1667, 0.176], ["Si", 1.0, 0.5, 0.2168], ["Si", 0.1667, 0.8333, 0.2168], ["Si", 0.0, 0.0, 0.2168], ["Si", 0.1667, 0.3333, 0.2168], ["Si", 0.3333, 0.6667, 0.2168], ["Si", 0.3333, 0.1667, 0.2168], ["Si", 0.5, 0.5, 0.2168], ["Si", 0.6667, 0.8333, 0.2168], ["Si", 0.5, 1.0, 0.2168], ["Si", 0.6667, 0.3333, 0.2168], ["Si", 0.8333, 0.6667, 0.2168], ["Si", 0.8333, 0.1667, 0.2168], ["C", 0.1667, 0.6667, 0.2303], ["C", 0.3333, 0.0, 0.2303], ["C", 0.1667, 0.1667, 0.2303], ["C", 0.3333, 0.5, 0.2303], ["C", 0.5, 0.8333, 0.2303], ["C", 0.5, 0.3333, 0.2303], ["C", 0.6667, 0.6667, 0.2303], ["C", 0.8333, 0.0, 0.2303], ["C", 0.6667, 0.1667, 0.2303], ["C", 0.8333, 0.5, 0.2303], ["C", 0.0, 0.8333, 0.2303], ["C", 0.0, 0.3333, 0.2303], ["H", 0.1667, 0.6667, 0.2534], ["H", 0.3333, 0.0, 0.2534], ["H", 0.1667, 0.1667, 0.2534], ["H", 0.3333, 0.5, 0.2534], ["H", 0.5, 0.8333, 0.2534], ["H", 0.5, 0.3333, 0.2534], ["H", 0.6667, 0.6667, 0.2534], ["H", 0.8333, 0.0, 0.2534], ["H", 0.6667, 0.1667, 0.2534], ["H", 0.8333, 0.5, 0.2534], ["H", 0.0, 0.8333, 0.2534], ["H", 0.0, 0.3333, 0.2534], ["O", 0.0987, 0.1135, 0.7341], ["O", 0.7217, 0.8451, 0.8527], ["O", 0.1054, 0.7991, 0.7424], ["Y", 0.3488, 0.885, 0.6581], ["O", 0.1747, 0.7082, 0.8342], ["O", 0.6785, 0.8391, 0.6276], ["O", 0.6875, 0.8519, 0.7433], ["O", 0.1493, 0.831, 0.9642], ["O", 0.0148, 0.4623, 0.7061], ["O", 0.9882, 0.5405, 0.7898], ["Y", 0.5183, 0.9573, 0.8083], ["Y", 0.1168, 0.4741, 0.6563], ["O", 0.0797, 0.327, 0.7714], ["O", 0.9415, 0.7507, 0.8472], ["Y", 0.5029, 0.3088, 0.8035], ["O", 0.3026, 0.5148, 0.847], ["Mg", 0.2375, 0.2874, 0.7651], ["Y", 0.8499, 0.0394, 0.6561], ["O", 0.3635, 0.1889, 0.623], ["O", 0.754, 0.5114, 0.6704], ["O", 0.4622, 0.7302, 0.8061], ["O", 0.4117, 0.3319, 0.6777], ["Y", 0.116, 0.298, 0.8605], ["O", 0.5109, 0.7354, 0.8966], ["Y", 0.2065, 0.188, 0.6532], ["Y", 0.9142, 0.6804, 0.7749], ["O", 0.4004, 0.4428, 0.7906], ["O", 0.365, 0.0682, 0.8117], ["O", 0.4471, 0.9636, 0.7627], ["Y", 0.604, 0.6711, 0.9329], ["O", 0.9872, 0.5013, 0.9617], ["O", 0.5862, 0.4283, 0.9145], ["Y", 0.859, 0.9261, 0.815], ["O", 0.8334, 0.1691, 0.9627], ["O", 0.3322, 0.1527, 0.9627], ["Y", 0.888, 0.8981, 0.7221], ["O", 0.5894, 0.2186, 0.6954], ["O", 0.666, 0.3305, 0.963], ["Y", 0.9947, 0.2572, 0.7226], ["O", 0.825, 0.4425, 0.8843], ["Mg", 0.4863, 0.331, 0.949], ["O", 0.5212, 0.4024, 0.8465], ["Y", 0.5716, 0.3033, 0.6516], ["O", 0.2201, 0.729, 0.9087], ["Y", 0.1791, 0.5404, 0.9365], ["Y", 0.8177, 0.5193, 0.9297], ["Y", 0.5315, 0.6609, 0.7672], ["O", 0.7532, 0.0524, 0.8026], ["O", 0.8307, 0.6818, 0.6235], ["Y", 0.9932, 0.7313, 0.657], ["O", 0.3811, 0.2207, 0.7571], ["O", 0.7189, 0.6953, 0.7982], ["Mg", 0.9857, 0.8429, 0.9447], ["O", 0.4966, 0.4996, 0.9654], ["O", 0.8325, 0.1792, 0.6254], ["Y", 0.5981, 0.3072, 0.879], ["O", 0.2452, 0.0161, 0.677], ["O", 0.1654, 0.8427, 0.6246], ["O", 0.5107, 0.03, 0.6263], ["O", 0.788, 0.6083, 0.7359], ["Y", 0.5444, 0.6166, 0.8376], ["Y", 0.6432, 0.9625, 0.8847], ["Y", 0.8669, 0.2867, 0.7903], ["O", 0.4712, 0.9296, 0.855], ["Y", 0.3052, 0.9488, 0.9306], ["O", 0.7172, 0.3432, 0.8151], ["O", 0.9903, 0.5138, 0.6257], ["O", 0.0096, 0.3723, 0.8321], ["O", 0.1622, 0.3465, 0.9642], ["Y", 0.7898, 0.4267, 0.7137], ["O", 0.7895, 0.2465, 0.7432], ["Mg", 0.6535, 0.1478, 0.9468], ["Y", 0.1617, 0.917, 0.8366], ["O", 0.0115, 0.022, 0.6261], ["O", 0.3106, 0.6116, 0.7535], ["Y", 0.9276, 0.5327, 0.8412], ["O", 0.5632, 0.1119, 0.9077], ["Y", 0.0083, 0.1686, 0.9353], ["O", 0.5239, 0.493, 0.6244], ["O", 0.4836, 0.9938, 0.9642], ["Y", 0.3146, 0.7074, 0.8694], ["Y", 0.3742, 0.1741, 0.7096], ["O", 0.1242, 0.3634, 0.9047], ["O", 0.8611, 0.8323, 0.6769], ["Y", 0.2191, 0.6975, 0.7227], ["Y", 0.2107, 0.5438, 0.8001], ["O", 0.9982, 0.0051, 0.9652], ["O", 0.8214, 0.7229, 0.9148], ["O", 0.1806, 0.3499, 0.6246], ["O", 0.6719, 0.8363, 0.9639], ["O", 0.0528, 0.9055, 0.7947], ["O", 0.8312, 0.6655, 0.9657], ["O", 0.4286, 0.8685, 0.7008], ["O", 0.8156, 0.0507, 0.7027], ["Y", 0.6606, 0.6523, 0.6553], ["Y", 0.9224, 0.8882, 0.8821], ["O", 0.1205, 0.9636, 0.9102], ["O", 0.1577, 0.6892, 0.6749], ["O", 0.3514, 0.6686, 0.9644], ["O", 0.0589, 0.2499, 0.6752], ["Y", 0.6152, 0.0101, 0.7283], ["Y", 0.2549, 0.9898, 0.7682], ["O", 0.3223, 0.6706, 0.6283], ["O", 0.8711, 0.0583, 0.8981], ["O", 0.0601, 0.066, 0.8462]]}, "structure_after_r2scan": {"lattice_angstrom": [[9.228, 5.328, 0.0], [-9.228, 5.328, 0.0], [0.0, 0.0, 46.465]], "sites_fractional": [["Si", 0.0015, 0.5012, 0.5901], ["Si", 0.1734, 0.8352, 0.5896], ["Si", 0.0056, 0.002, 0.5917], ["Si", 0.1707, 0.3369, 0.5906], ["Si", 0.3326, 0.6627, 0.5912], ["Si", 0.3385, 0.1665, 0.589], ["Si", 0.5035, 0.5004, 0.5902], ["Si", 0.6689, 0.8336, 0.5928], ["Si", 0.5029, 0.0046, 0.5915], ["Si", 0.671, 0.3372, 0.5808], ["Si", 0.8376, 0.6721, 0.5902], ["Si", 0.8394, 0.1717, 0.5921], ["C", 0.1688, 0.6664, 0.5763], ["C", 0.3382, 0.0016, 0.5757], ["C", 0.1703, 0.1684, 0.5772], ["C", 0.3374, 0.5007, 0.5765], ["C", 0.502, 0.835, 0.5787], ["C", 0.5027, 0.3349, 0.5751], ["C", 0.6695, 0.6692, 0.577], ["C", 0.8362, 0.0017, 0.5784], ["C", 0.671, 0.1687, 0.5769], ["C", 0.8367, 0.5049, 0.5758], ["C", 0.0051, 0.8364, 0.577], ["C", 0.0027, 0.335, 0.5767], ["Si", 0.1675, 0.6663, 0.536], ["Si", 0.3337, 0.9994, 0.5356], ["Si", 0.1665, 0.1662, 0.5362], ["Si", 0.3341, 0.5007, 0.536], ["Si", 0.4999, 0.8332, 0.5369], ["Si", 0.4997, 0.3336, 0.5343], ["Si", 0.667, 0.668, 0.5362], ["Si", 0.8342, 0.0001, 0.5369], ["Si", 0.6673, 0.1658, 0.5351], ["Si", 0.8346, 0.5017, 0.5346], ["Si", 0.0007, 0.8343, 0.5361], ["Si", 0.0009, 0.3334, 0.5361], ["C", 0.1667, 0.5, 0.5222], ["C", 0.3333, 0.8333, 0.5222], ["C", 0.1667, 1.0, 0.5222], ["C", 0.3333, 0.3333, 0.5222], ["C", 0.5, 0.6667, 0.5222], ["C", 0.5, 0.1667, 0.5222], ["C", 0.6667, 0.5, 0.5222], ["C", 0.8333, 0.8333, 0.5222], ["C", 0.6667, 1.0, 0.5222], ["C", 0.8333, 0.3333, 0.5222], ["C", 0.0, 0.6667, 0.5222], ["C", 0.0, 0.1667, 0.5222], ["Si", 0.1667, 0.5, 0.4814], ["Si", 0.3333, 0.8333, 0.4814], ["Si", 0.1667, 1.0, 0.4814], ["Si", 0.3333, 0.3333, 0.4814], ["Si", 0.5, 0.6667, 0.4814], ["Si", 0.5, 0.1667, 0.4814], ["Si", 0.6667, 0.5, 0.4814], ["Si", 0.8333, 0.8333, 0.4814], ["Si", 0.6667, 1.0, 0.4814], ["Si", 0.8333, 0.3333, 0.4814], ["Si", 0.0, 0.6667, 0.4814], ["Si", 0.0, 0.1667, 0.4814], ["C", 0.1667, 0.6667, 0.4678], ["C", 0.3333, 0.0, 0.4678], ["C", 0.1667, 0.1667, 0.4678], ["C", 0.3333, 0.5, 0.4678], ["C", 0.5, 0.8333, 0.4678], ["C", 0.5, 0.3333, 0.4678], ["C", 0.6667, 0.6667, 0.4678], ["C", 0.8333, 0.0, 0.4678], ["C", 0.6667, 0.1667, 0.4678], ["C", 0.8333, 0.5, 0.4678], ["C", 0.0, 0.8333, 0.4678], ["C", 0.0, 0.3333, 0.4678], ["Si", 0.1667, 0.6667, 0.4272], ["Si", 0.3333, 0.0, 0.4272], ["Si", 0.1667, 0.1667, 0.4272], ["Si", 0.3333, 0.5, 0.4272], ["Si", 0.5, 0.8333, 0.4272], ["Si", 0.5, 0.3333, 0.4272], ["Si", 0.6667, 0.6667, 0.4272], ["Si", 0.8333, 0.0, 0.4272], ["Si", 0.6667, 0.1667, 0.4272], ["Si", 0.8333, 0.5, 0.4272], ["Si", 0.0, 0.8333, 0.4272], ["Si", 0.0, 0.3333, 0.4272], ["C", 1.0, 0.5, 0.4138], ["C", 0.1667, 0.8333, 0.4138], ["C", 0.0, 0.0, 0.4138], ["C", 0.1667, 0.3333, 0.4138], ["C", 0.3333, 0.6667, 0.4138], ["C", 0.3333, 0.1667, 0.4138], ["C", 0.5, 0.5, 0.4138], ["C", 0.6667, 0.8333, 0.4138], ["C", 0.5, 1.0, 0.4138], ["C", 0.6667, 0.3333, 0.4138], ["C", 0.8333, 0.6667, 0.4138], ["C", 0.8333, 0.1667, 0.4138], ["Si", 1.0, 0.5, 0.373], ["Si", 0.1667, 0.8333, 0.373], ["Si", 0.0, 0.0, 0.373], ["Si", 0.1667, 0.3333, 0.373], ["Si", 0.3333, 0.6667, 0.373], ["Si", 0.3333, 0.1667, 0.373], ["Si", 0.5, 0.5, 0.373], ["Si", 0.6667, 0.8333, 0.373], ["Si", 0.5, 1.0, 0.373], ["Si", 0.6667, 0.3333, 0.373], ["Si", 0.8333, 0.6667, 0.373], ["Si", 0.8333, 0.1667, 0.373], ["C", 0.1667, 0.6667, 0.3595], ["C", 0.3333, 0.0, 0.3595], ["C", 0.1667, 0.1667, 0.3595], ["C", 0.3333, 0.5, 0.3595], ["C", 0.5, 0.8333, 0.3595], ["C", 0.5, 0.3333, 0.3595], ["C", 0.6667, 0.6667, 0.3595], ["C", 0.8333, 0.0, 0.3595], ["C", 0.6667, 0.1667, 0.3595], ["C", 0.8333, 0.5, 0.3595], ["C", 0.0, 0.8333, 0.3595], ["C", 0.0, 0.3333, 0.3595], ["H", 0.1667, 0.6667, 0.3364], ["H", 0.3333, 0.0, 0.3364], ["H", 0.1667, 0.1667, 0.3364], ["H", 0.3333, 0.5, 0.3364], ["H", 0.5, 0.8333, 0.3364], ["H", 0.5, 0.3333, 0.3364], ["H", 0.6667, 0.6667, 0.3364], ["H", 0.8333, 0.0, 0.3364], ["H", 0.6667, 0.1667, 0.3364], ["H", 0.8333, 0.5, 0.3364], ["H", 0.0, 0.8333, 0.3364], ["H", 0.0, 0.3333, 0.3364], ["Si", 0.9945, 0.4981, 0.9984], ["Si", 0.16, 0.8292, 0.9999], ["Si", 0.9962, 0.9993, 0.0008], ["Si", 0.1643, 0.3335, 0.9995], ["Si", 0.3355, 0.6661, 0.9995], ["Si", 0.3263, 0.1579, 0.9987], ["Si", 0.4959, 0.4993, 0.0011], ["Si", 0.6657, 0.834, 0.9994], ["Si", 0.4911, 0.993, 0.9996], ["Si", 0.6649, 0.3308, 0.9998], ["Si", 0.8281, 0.6634, 0.001], ["Si", 0.8314, 0.1646, 0.9989], ["C", 0.1639, 0.6635, 0.0122], ["C", 0.3273, 0.995, 0.0135], ["C", 0.1649, 0.1661, 0.0129], ["C", 0.3299, 0.498, 0.0139], ["C", 0.4988, 0.8324, 0.0135], ["C", 0.4962, 0.329, 0.0124], ["C", 0.6633, 0.6656, 0.0139], ["C", 0.831, 0.0002, 0.0135], ["C", 0.6628, 0.1629, 0.0122], ["C", 0.83, 0.4968, 0.0133], ["C", 0.9956, 0.8312, 0.0138], ["C", 0.9963, 0.3325, 0.0125], ["Si", 0.1661, 0.6658, 0.0535], ["Si", 0.3321, 0.999, 0.054], ["Si", 0.1668, 0.1669, 0.0538], ["Si", 0.3325, 0.4997, 0.0542], ["Si", 0.4998, 0.8332, 0.0539], ["Si", 0.4992, 0.3322, 0.0537], ["Si", 0.6661, 0.6669, 0.0542], ["Si", 0.8327, 0.0003, 0.054], ["Si", 0.6662, 0.1658, 0.0536], ["Si", 0.8329, 0.4992, 0.0541], ["Si", 0.9993, 0.8332, 0.0542], ["Si", 0.9992, 0.3333, 0.0536], ["C", 0.1667, 0.5, 0.0676], ["C", 0.3333, 0.8333, 0.0676], ["C", 0.1667, 1.0, 0.0676], ["C", 0.3333, 0.3333, 0.0676], ["C", 0.5, 0.6667, 0.0676], ["C", 0.5, 0.1667, 0.0676], ["C", 0.6667, 0.5, 0.0676], ["C", 0.8333, 0.8333, 0.0676], ["C", 0.6667, 1.0, 0.0676], ["C", 0.8333, 0.3333, 0.0676], ["C", 0.0, 0.6667, 0.0676], ["C", 0.0, 0.1667, 0.0676], ["Si", 0.1667, 0.5, 0.1084], ["Si", 0.3333, 0.8333, 0.1084], ["Si", 0.1667, 1.0, 0.1084], ["Si", 0.3333, 0.3333, 0.1084], ["Si", 0.5, 0.6667, 0.1084], ["Si", 0.5, 0.1667, 0.1084], ["Si", 0.6667, 0.5, 0.1084], ["Si", 0.8333, 0.8333, 0.1084], ["Si", 0.6667, 1.0, 0.1084], ["Si", 0.8333, 0.3333, 0.1084], ["Si", 0.0, 0.6667, 0.1084], ["Si", 0.0, 0.1667, 0.1084], ["C", 0.1667, 0.6667, 0.122], ["C", 0.3333, 0.0, 0.122], ["C", 0.1667, 0.1667, 0.122], ["C", 0.3333, 0.5, 0.122], ["C", 0.5, 0.8333, 0.122], ["C", 0.5, 0.3333, 0.122], ["C", 0.6667, 0.6667, 0.122], ["C", 0.8333, 0.0, 0.122], ["C", 0.6667, 0.1667, 0.122], ["C", 0.8333, 0.5, 0.122], ["C", 0.0, 0.8333, 0.122], ["C", 0.0, 0.3333, 0.122], ["Si", 0.1667, 0.6667, 0.1626], ["Si", 0.3333, 0.0, 0.1626], ["Si", 0.1667, 0.1667, 0.1626], ["Si", 0.3333, 0.5, 0.1626], ["Si", 0.5, 0.8333, 0.1626], ["Si", 0.5, 0.3333, 0.1626], ["Si", 0.6667, 0.6667, 0.1626], ["Si", 0.8333, 0.0, 0.1626], ["Si", 0.6667, 0.1667, 0.1626], ["Si", 0.8333, 0.5, 0.1626], ["Si", 0.0, 0.8333, 0.1626], ["Si", 0.0, 0.3333, 0.1626], ["C", 1.0, 0.5, 0.176], ["C", 0.1667, 0.8333, 0.176], ["C", 0.0, 0.0, 0.176], ["C", 0.1667, 0.3333, 0.176], ["C", 0.3333, 0.6667, 0.176], ["C", 0.3333, 0.1667, 0.176], ["C", 0.5, 0.5, 0.176], ["C", 0.6667, 0.8333, 0.176], ["C", 0.5, 1.0, 0.176], ["C", 0.6667, 0.3333, 0.176], ["C", 0.8333, 0.6667, 0.176], ["C", 0.8333, 0.1667, 0.176], ["Si", 1.0, 0.5, 0.2168], ["Si", 0.1667, 0.8333, 0.2168], ["Si", 0.0, 0.0, 0.2168], ["Si", 0.1667, 0.3333, 0.2168], ["Si", 0.3333, 0.6667, 0.2168], ["Si", 0.3333, 0.1667, 0.2168], ["Si", 0.5, 0.5, 0.2168], ["Si", 0.6667, 0.8333, 0.2168], ["Si", 0.5, 1.0, 0.2168], ["Si", 0.6667, 0.3333, 0.2168], ["Si", 0.8333, 0.6667, 0.2168], ["Si", 0.8333, 0.1667, 0.2168], ["C", 0.1667, 0.6667, 0.2303], ["C", 0.3333, 0.0, 0.2303], ["C", 0.1667, 0.1667, 0.2303], ["C", 0.3333, 0.5, 0.2303], ["C", 0.5, 0.8333, 0.2303], ["C", 0.5, 0.3333, 0.2303], ["C", 0.6667, 0.6667, 0.2303], ["C", 0.8333, 0.0, 0.2303], ["C", 0.6667, 0.1667, 0.2303], ["C", 0.8333, 0.5, 0.2303], ["C", 0.0, 0.8333, 0.2303], ["C", 0.0, 0.3333, 0.2303], ["H", 0.1667, 0.6667, 0.2534], ["H", 0.3333, 0.0, 0.2534], ["H", 0.1667, 0.1667, 0.2534], ["H", 0.3333, 0.5, 0.2534], ["H", 0.5, 0.8333, 0.2534], ["H", 0.5, 0.3333, 0.2534], ["H", 0.6667, 0.6667, 0.2534], ["H", 0.8333, 0.0, 0.2534], ["H", 0.6667, 0.1667, 0.2534], ["H", 0.8333, 0.5, 0.2534], ["H", 0.0, 0.8333, 0.2534], ["H", 0.0, 0.3333, 0.2534], ["O", 0.0776, 0.0842, 0.7396], ["O", 0.7009, 0.817, 0.8528], ["O", 0.0132, 0.7671, 0.7392], ["Y", 0.366, 0.8267, 0.6534], ["O", 0.1636, 0.6895, 0.8345], ["O", 0.6746, 0.8298, 0.6285], ["O", 0.6811, 0.8346, 0.7464], ["O", 0.1462, 0.8284, 0.9646], ["O", 0.9829, 0.4299, 0.704], ["O", 0.9952, 0.5332, 0.7876], ["Y", 0.4842, 0.9233, 0.8096], ["Y", 0.0799, 0.445, 0.6577], ["O", 0.0609, 0.3059, 0.7714], ["O", 0.9307, 0.7292, 0.8493], ["Y", 0.486, 0.2848, 0.7993], ["O", 0.2828, 0.4918, 0.8472], ["Mg", 0.2233, 0.2748, 0.7644], ["Y", 0.8457, 0.019, 0.6562], ["O", 0.3618, 0.1778, 0.6235], ["O", 0.7192, 0.4549, 0.6704], ["O", 0.4392, 0.7061, 0.8025], ["O", 0.4093, 0.2877, 0.6801], ["Y", 0.0856, 0.2697, 0.8614], ["O", 0.4965, 0.7344, 0.8994], ["Y", 0.2111, 0.1916, 0.6539], ["Y", 0.8577, 0.6214, 0.7759], ["O", 0.3802, 0.4204, 0.7914], ["O", 0.3407, 0.029, 0.8056], ["O", 0.3535, 0.925, 0.7408], ["Y", 0.5963, 0.6701, 0.9343], ["O", 0.9844, 0.4985, 0.9622], ["O", 0.5796, 0.4204, 0.9148], ["Y", 0.8257, 0.8994, 0.8139], ["O", 0.8299, 0.1646, 0.9627], ["O", 0.3288, 0.1489, 0.9632], ["Y", 0.8818, 0.8807, 0.7234], ["O", 0.5708, 0.1565, 0.695], ["O", 0.6643, 0.3277, 0.9631], ["Y", 0.9757, 0.2369, 0.723], ["O", 0.8138, 0.4301, 0.8838], ["Mg", 0.4829, 0.3272, 0.9499], ["O", 0.5009, 0.3659, 0.8441], ["Y", 0.5563, 0.2478, 0.6529], ["O", 0.2057, 0.7171, 0.9092], ["Y", 0.1733, 0.5319, 0.9374], ["Y", 0.8125, 0.5154, 0.93], ["Y", 0.516, 0.6273, 0.7642], ["O", 0.7192, 0.0374, 0.8051], ["O", 0.8446, 0.6768, 0.6252], ["Y", 0.0346, 0.7917, 0.6585], ["O", 0.3574, 0.199, 0.7566], ["O", 0.6874, 0.6657, 0.7992], ["Mg", 0.9801, 0.8389, 0.9452], ["O", 0.4942, 0.4965, 0.9659], ["O", 0.8342, 0.1743, 0.627], ["Y", 0.5855, 0.2961, 0.8802], ["O", 0.194, 0.9944, 0.6802], ["O", 0.1903, 0.8417, 0.6244], ["O", 0.5108, 0.0235, 0.6267], ["O", 0.6994, 0.5066, 0.743], ["Y", 0.5166, 0.5795, 0.835], ["Y", 0.634, 0.9499, 0.8833], ["Y", 0.8505, 0.2708, 0.7899], ["O", 0.4554, 0.9069, 0.8546], ["Y", 0.2985, 0.9398, 0.931], ["O", 0.7211, 0.3704, 0.8075], ["O", 0.9845, 0.4995, 0.6245], ["O", 0.9845, 0.3479, 0.8322], ["O", 0.1567, 0.3384, 0.9642], ["Y", 0.7596, 0.3868, 0.7135], ["O", 0.7669, 0.2129, 0.7434], ["Mg", 0.6495, 0.1426, 0.9464], ["Y", 0.1383, 0.8923, 0.8335], ["O", 0.0143, 0.005, 0.6277], ["O", 0.2981, 0.5856, 0.75], ["Y", 0.9183, 0.519, 0.8411], ["O", 0.5587, 0.1031, 0.9069], ["Y", 0.0025, 0.161, 0.9353], ["O", 0.512, 0.4853, 0.6246], ["O", 0.4801, 0.9913, 0.9644], ["Y", 0.2989, 0.6857, 0.8708], ["Y", 0.3618, 0.1238, 0.7115], ["O", 0.1168, 0.3571, 0.9045], ["O", 0.8474, 0.8113, 0.6784], ["Y", 0.2257, 0.6993, 0.7215], ["Y", 0.1943, 0.5209, 0.7997], ["O", 0.9941, 0.0018, 0.9656], ["O", 0.812, 0.7186, 0.9154], ["O", 0.171, 0.3405, 0.6255], ["O", 0.6712, 0.836, 0.9645], ["O", 0.007, 0.8608, 0.7949], ["O", 0.8277, 0.6605, 0.9659], ["O", 0.4394, 0.8095, 0.696], ["O", 0.8043, 0.0316, 0.7022], ["Y", 0.6689, 0.6209, 0.6552], ["Y", 0.914, 0.8757, 0.8816], ["O", 0.1107, 0.9582, 0.911], ["O", 0.1549, 0.683, 0.675], ["O", 0.3463, 0.6639, 0.9646], ["O", 0.0527, 0.2309, 0.677], ["Y", 0.5996, 0.9815, 0.7241], ["Y", 0.1851, 0.9614, 0.7637], ["O", 0.3218, 0.6502, 0.6264], ["O", 0.8714, 0.0584, 0.895], ["O", 0.0399, 0.042, 0.8442]]}, "definitions": "The barrier for holes is the channel's valence edge less the insulator's, and that for electrons is the insulator's conduction edge less the channel's. By our own rule, the glass's valence edge passes over one filled level for every 20 anions, which in oxides usually puts it 0.2 to 0.7 eV under the highest, and with nitrogen can put it further. Its conduction edge passes over up to as many empty levels that are spread over fewer than ten atoms.", "run_times": ["r²SCAN and HSE06 on the channel's crystal (8 atoms): 8 s on 16 vCPUs (Intel Xeon).", "melt, quench and vibrations of the glass with PET-MAD, 6 runs (98 atoms): 1,147 to 1,421 s each on 4 vCPUs (AMD EPYC, Intel Xeon).", "r²SCAN relaxation of the glass in the DFT code, 6 runs (98 atoms): 162 to 300 s each on 16 vCPUs (AMD EPYC, Intel Xeon).", "levels of the glass in the DFT code, once with HSE06 and twice with dielectric-dependent PBE0, 6 runs (98 atoms): 188 to 278 s each on 16 vCPUs (AMD EPYC).", "melt and quench of the insulator on the channel with PET-MAD, 10 runs (273 atoms): 613 to 1,813 s each on 16 vCPUs (AMD EPYC, Intel Xeon).", "r²SCAN relaxation of the stack in the DFT code, 10 runs (369 atoms): 160 to 442 s each on 16 vCPUs (AMD EPYC, Intel Xeon)."]}